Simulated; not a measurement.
{"formula": "Rb5I4Cl", "space_group": "Immm", "property": "relaxed structure and formation energy", "method": {"name": "r²SCAN+rVV10", "program": "our DFT code"}, "notes": ["A learned potential took the relaxation's first steps, and DFT finished it. No distortion of lower symmetry was looked for, except any that an order of spins or orbitals brings, so the crystal may be unstable against one.", "The values with spin–orbit coupling rest on a further run, with no atom moved. All the others leave it out. In our tests on six compounds, our DFT code and VASP differed by 0.01 eV per atom on average in the coupling's effect on the formation energy.", "The hull is built from a list of measured and predicted phases of these elements, in the same method. Most of those were relaxed by a learned potential and then loosely by DFT, which in a few left the potential's cell as it was.", "A label such as Rb1 counts that element's sites, in the structure's order.", "The formation energy is relative to bcc Rb, solid I₂ and Cl₂ molecules.", "Our list of phases has no other structure of this formula, so none was compared.", "The gap of a halide in r²SCAN+rVV10 is typically 25 to 35% too narrow, by our tests.", "With spin–orbit coupling a gap in r²SCAN+rVV10 is usually too narrow, so it needn't be nearer the real one than the gap without."], "structure": {"cell": {"a": 5.029, "b": 7.187, "c": 25.373}, "sites": [["Rb", "2a", 0, 0, 0], ["Rb", "4i", 0, 0, 0.2037], ["Rb", "4i", 0, 0, 0.413], ["I", "4j", 0.5, 0, 0.1003], ["I", "4j", 0.5, 0, 0.3072], ["Cl", "2d", 0.5, 0, 0.5]], "relaxed_in": "r²SCAN+rVV10", "before_relaxation": {"source": "a calculated one from the Alexandria database", "space_group": "Immm", "cell": {"a": 5.091, "b": 7.377, "c": 26.287}, "sites": [["Rb", "2a", 0, 0, 0], ["Rb", "4i", 0, 0, 0.2016], ["Rb", "4i", 0, 0, 0.4122], ["I", "4j", 0.5, 0, 0.0992], ["I", "4j", 0.5, 0, 0.305], ["Cl", "2d", 0.5, 0, 0.5]]}}, "values": {"formation_energy_eV_per_atom": -1.809, "energy_above_hull_meV_per_atom": 15, "cohesive_energy_eV_per_atom": 2.94, "band_gap_eV": 4.38, "gap_is_direct": true, "least_direct_gap_eV": 4.38, "density_g_per_cm3": 3.51, "volume_Å3_per_atom": 45.85, "magnetic_order": "none", "formation_energy_with_spin_orbit_eV_per_atom": -1.798, "band_gap_with_spin_orbit_eV": 4.09, "least_direct_gap_with_spin_orbit_eV": 4.09, "dimensions_of_bonding": 3, "is_polar": false, "nearest_neighbours_Å": {"Rb–Cl": 3.35, "Rb–I": 3.58}, "neighbours": {"Rb1": "4 I at 3.58 Å and 2 Cl at 3.59 Å [RbI₄Cl₂ octahedron]", "Rb2": "6 I (2 at 3.60, 2 at 3.63 and 2 at 3.64 Å) [RbI₆ octahedron, angles 87 to 93°]", "Rb3": "2 Cl at 3.35 Å and 4 I (2 at 3.61 and 2 at 3.68 Å) [RbCl₂I₄ octahedron, angles 86 to 97°]", "I1": "6 Rb (2 at 3.58, 2 at 3.61 and 2 at 3.63 Å)", "I2": "6 Rb (2 at 3.60, 2 at 3.64 and 2 at 3.68 Å)", "Cl": "6 Rb (4 at 3.35 and 2 at 3.59 Å)"}, "lowest_mixture_of_other_formulas": [{"formula": "RbI", "space_group": "Fm-3m", "share_of_atoms": 0.8, "formation_energy_eV_per_atom": -1.71, "structure_is_from": "the Materials Project"}, {"formula": "RbCl", "space_group": "Pm-3m", "share_of_atoms": 0.2, "formation_energy_eV_per_atom": -2.282, "structure_is_from": "the Materials Project"}], "energy_above_that_mixture_meV_per_atom": 15}, "notes_on_the_results": {"notes": ["The RbCl in the mixture lies 5 meV per atom below its usual form, which is in space group Fm-3m (COD 9009736).", "The relaxed crystal is itself among the listed phases, one from Alexandria.", "No moments survive from a start with parallel spins.", "The band gap is direct, at Γ."], "on_the_method": {"known_error": "On compounds with a large volume per atom in our tests, it missed measured formation enthalpies by 0.06 eV per atom and volumes by 1.7% on average. Its competing phases and elements may have used any of our builds. Put on one zero, their energies agreed within 0.13 meV per atom in nine of ten, but about one magnetic run in fifty ended in another state."}}, "run_times": {"relaxation_and_ground_state": ["The learned potential PET-MAD, first guess at the structure, which DFT may not use (10 atoms): 8 s on 4 vCPUs (AMD EPYC).", "Our DFT code, r²SCAN+rVV10 single point, 2 runs (10 atoms): 6 s (15 k-points) and 19 s (25 k-points, spin-polarised) on 4 vCPUs (Intel Xeon).", "Our DFT code, r²SCAN+rVV10 relaxation (10 atoms, 25 k-points, 5 steps): 17 s on 4 vCPUs (Intel Xeon).", "Our DFT code, r²SCAN+rVV10 relaxation (10 atoms, 96 k-points, 2 steps): 9 s on 16 vCPUs (Intel Xeon).", "Our DFT code, r²SCAN+rVV10 single point with band energies (10 atoms, 25 k-points, bands at 36 k-points): 7 s on 16 vCPUs (Intel Xeon).", "Our DFT code, r²SCAN+rVV10 single point with band energies (10 atoms, 25 k-points, bands at 4 k-points): 15 s on 4 vCPUs (Intel Xeon).", "Our DFT code, r²SCAN+rVV10+SOC single point with band energies, 2 runs (10 atoms, 15 k-points): 8 s (bands at 8 k-points) and 9 s (with a search for the band edges over many further k-points) on 16 vCPUs (Intel Xeon).", "Together these used 13 vCPU-minutes."]}}